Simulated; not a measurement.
{"formula": "Co3Ni", "space_group": "P6_3/mmc", "property": "electric field gradients and quadrupole couplings", "method": {"name": "r²SCAN", "program": "dft", "known_error": "In our tests on 74 crystals, none a known magnet or with a U, 83 quadrupole couplings lay typically 10% from the measured ones, but small ones can be far off, and in four salts with nearly degenerate d orbitals Fe's Mössbauer splittings were mostly 1.6 to 3 times too large."}, "notes": ["The gradients are for atoms at rest. Vzz is the tensor's principal value of largest size. A coupling is the size of eQVzz/h, for the isotope's tabulated quadrupole moment Q (Stone, IAEA, INDC(NDS)-0833, 2021).", "The gradients are those of the magnetic state, whose order, uneven filling of the orbitals or slight distortion can give a site a gradient or an asymmetry that the structure's symmetry forbids. Where it makes a site's atoms differ, the largest is given. An NQR line leaves out the hyperfine field of that order, which would split it.", "The remaining notes are on the crystal's structure and ground state.", "r²SCAN can give a metal moments that are too large, or that the real one lacks, and can choose the wrong order."], "caution": "Some of these results are doubtful; see the notes after them.", "structure": {"cell": {"a": 4.948, "c": 3.999}, "sites": [["Co", "6h", 0.835, 0.67, 0.25], ["Ni", "2c", "1/3", "2/3", 0.25]], "relaxed_in": "r²SCAN", "starting_structure": "a calculated one from the Materials Project"}, "values": {"sites": {"Co": {"Vzz_1e21_V_per_m2": 0.47, "asymmetry": 0.84, "Vzz_axis": "at right angles to c", "isotope": "59Co", "quadrupole_coupling_size_MHz": 4.79, "highest_NQR_line_MHz": 0.949}, "Ni": {"Vzz_1e21_V_per_m2": null}}}, "ground_state": {"method": "r²SCAN", "program": "dft", "energy_above_hull_meV_per_atom": 0, "magnetic_order": "ferromagnetic"}, "notes_on_the_results": {"notes": ["In 10²¹ V/m², Vzz comes out as −0.08 (asymmetry 0.00) at Ni. That isn't given as a value, since it changes much with the k-points.", "At Co, a coarser mesh of k-points changes the gradient by 8%.", "By Löwdin's projections, Co's d orbitals hold 7.76 electrons, and dxy + dx²−y² − (dxz + dyz)/2 − dz² is +0.01, with z along the axis of Vzz. These counts move charge from anions to cations, so they compare only between sites with like neighbours, and to about 0.03 electron. A positive imbalance makes Vzz more positive, but uneven p orbitals, which aren't counted, often outweigh it.", "Where the asymmetry is near 1, Vzz's sign and axis say little."]}, "run_times": {"this_property": ["r²SCAN single point with electric field gradients, 2 runs (8 atoms, spin-polarised): 28 s (2,704 k-points) and 63 s (6,069 k-points) on 16 vCPUs.", "r²SCAN single point (8 atoms, 1,300 k-points, spin-polarised): 71 s on 4 vCPUs (AMD EPYC).", "Together these used 29 vCPU-minutes."]}}